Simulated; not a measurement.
{"formula": "PbSe", "space_group": "Fm-3m", "property": "self-trapping of a carrier as a small polaron", "of": {"carrier": "hole"}, "method": {"name": "r²SCAN+rVV10 supercell at one k-point, searched from several distortions in PBEsol, with the carrier's self-interaction avoided by taking its energy from an orbital of the distorted, neutral cell and its forces from a run with a twentieth of it", "program": "VASP 6.6.1, with our DFT code for the permittivities", "known_error": "In 34 cases in oxides and halides, of which only three were free holes, it agreed with measurement on whether a carrier traps itself."}, "notes": ["A starting distortion around a single atom was calculated for Se and Pb.", "The values leave out spin–orbit coupling.", "The remaining notes are on the crystal's structure and ground state.", "Without spin–orbit coupling, the gap in r²SCAN+rVV10 of a compound of Pb, Bi or Po can be far wider than the real one, as it is in PbTe and Bi₂Te₃.", "With spin–orbit coupling a gap in r²SCAN+rVV10 is usually too narrow, so it needn't be nearer the real one than the gap without."], "structure": {"cell": {"a": 6.14}, "sites": [["Pb", "4a", 0, 0, 0], ["Se", "4b", 0.5, 0.5, 0.5]], "relaxed_in": "r²SCAN+rVV10", "starting_structure": "a calculated one from the Materials Project"}, "values": {"trapping_energy_eV": 0.0}, "ground_state": {"method": "r²SCAN+rVV10", "program": "our DFT code", "energy_above_hull_meV_per_atom": 0, "magnetic_order": "none"}, "notes_on_the_results": {"notes": ["The supercell has 54 atoms, and its images lie 13.0 Å apart. In that cell, at one mean-value k-point, away from Γ, VASP relaxed two starting distortions with PBEsol, in which none bound the hole, and then the likeliest of them with r²SCAN+rVV10. In r²SCAN+rVV10, at that k-point, the undistorted cell's highest filled orbital is 62% on Se and 38% on Pb, counting only what lies within spheres about the atoms.", "No self-trapped hole was found. From the likeliest starting structure it spread too far to count as localised in both functionals, even when the forces that it exerts on the atoms were artificially increased. So the trapping energy is given as 0. A large polaron, wider than the cell, isn't ruled out.", "The remaining notes are on the crystal's structure and ground state.", "The crystal's relaxation began in space group Pnma with 8 atoms in the primitive cell, and ended within 0.03 Å of the higher symmetry of space group Fm-3m.", "An estimate puts this formula's other structure higher. It rests on a stored DFT result in our DFT code's r²SCAN+rVV10."]}, "run_times": {"this_property": ["Our DFT code, r²SCAN single point, 2 runs (2 atoms): 3 s (6×6×6 k-mesh) and 4 s (9×9×9 k-mesh) on 4 vCPUs (AMD EPYC).", "Our DFT code, r²SCAN single point with band energies, 2 runs (2 atoms, 7×7×7 k-mesh): 3 s (bands at 73 k-points) and 3 s (bands at 3 k-points) on 4 vCPUs (AMD EPYC).", "Our DFT code, r²SCAN DFPT Γ-point phonons, permittivity and Born charges with their ground state (2 atoms, 9×9×9 k-mesh, further k-points of its own for the field's response): 20 s on 4 vCPUs (AMD EPYC).", "Our DFT code, r²SCAN DFPT Γ-point phonons with their ground state (2 atoms, 14×14×14 k-mesh): 7 s on 16 vCPUs (AMD EPYC)."]}}